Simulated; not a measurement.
{"formula": "PuIr2", "space_group": "Fd-3m", "property": "relaxed structure and formation energy", "method": {"name": "r²SCAN", "program": "dft", "known_error": "On compounds of Pa to Cm in our tests, with or without rVV10, it missed over 50 measured formation enthalpies by 0.07 to 0.08 eV per atom and 147 volumes by 2.2% on average."}, "notes": ["A learned potential took the relaxation's first steps, and DFT finished it. No distortion of lower symmetry was looked for, except any that an order of spins or orbitals brings, so the crystal may be unstable against one.", "The values with spin–orbit coupling rest on a further run, with no atom moved and the spins started along c. All the others leave it out. With Pa to Cm we haven't tested the coupling's effect on the formation energy, which can differ much between functionals.", "The hull is built from a list of measured and predicted phases of these elements, in the same method. Most of those were relaxed by a learned potential and then loosely by DFT, which in a few left the potential's cell as it was.", "In our tests the cohesive energies of 22 transition metals missed by 0.4 eV per atom on average, and a compound carries its elements' errors in proportion.", "In our tests the cohesive energies of Th to Cm missed by up to 1 eV per atom.", "The density takes Pu's mass number as 244.", "The states at the Fermi level are averaged over about 0.1 eV.", "The formation energy is relative to distorted δ-Pu (not its usual form, antiferromagnetic in r²SCAN, unlike the real metal) and fcc Ir.", "Our list of phases has no other structure of this formula, so none was compared.", "A partly filled 5f shell has several states in r²SCAN, and a calculation can end in one that is up to 0.1 eV per atom above the lowest, with another gap and another ranking of the magnetic orders. In our tests, r²SCAN's volumes for metals with moments on plutonium ran from 6% too small to 10% too large.", "The moments on plutonium are the spins alone, without the orbital moment, which opposes the spin and is usually as large or larger. The real moments on plutonium, and their order, may be quite different, and in many such metals they vanish. With five 5f electrons plutonium's real moment is about 1 μB at most, and with six it is zero, so a larger spin here doesn't mean a larger real moment.", "Plutonium has no stable isotope, so this crystal is radioactive.", "DFT can miss strong correlation in the 5f bands of plutonium, so the real states at the Fermi level may be quite different.", "r²SCAN can give a metal moments that are too large, or that the real one lacks, and can choose the wrong order."], "caution": "Some of these results are doubtful; see the notes after them.", "values": {"formation_energy_eV_per_atom": -0.699, "energy_above_hull_meV_per_atom": 0, "cohesive_energy_eV_per_atom": 6.53, "band_gap_eV": 0.0, "states_at_fermi_level_per_eV_per_atom": 1.21, "unenhanced_sommerfeld_coefficient_mJ_per_K2_per_mol_of_atoms": 2.85, "density_g_per_cm3": 19.31, "volume_Å3_per_atom": 18.02, "magnetic_order": "antiferromagnetic", "kind_of_order_is_decided_in_this_method": true, "net_moment_μB_per_formula_unit": 0.0, "formation_energy_with_spin_orbit_eV_per_atom": -0.731, "band_gap_with_spin_orbit_eV": 0.0, "states_at_fermi_level_with_spin_orbit_per_eV_per_atom": 1.29, "dimensions_of_bonding": 3, "is_polar": false, "nearest_neighbours_Å": {"Ir–Ir": 2.67, "Pu–Ir": 3.14}, "neighbours": {"Pu": "12 Ir at 3.14 Å and 4 Pu at 3.27 Å", "Ir": "6 Ir at 2.67 Å and 6 Pu at 3.14 Å [icosahedron]"}, "lowest_mixture_of_other_formulas": [{"formula": "PuIr3", "space_group": "R-3m", "share_of_atoms": 0.667, "formation_energy_eV_per_atom": -0.537, "structure_is_by_analogy": true}, {"formula": "PuIr", "space_group": "Cmcm", "share_of_atoms": 0.333, "formation_energy_eV_per_atom": -0.674, "structure_is_by_analogy": true}], "energy_above_that_mixture_meV_per_atom": -116}, "measured": ["Measured at an unlisted temperature: a = 7.518 Å (Erdmann and Keller, Journal of Solid State Chemistry 7, 40, 1973; COD 1523576). The relaxed volume is 1.8% larger.", "Measured: formation enthalpy -195 kJ/mol (298 K, Knudsen effusion mass spectrometry).", "Measured: volume 17.70 Å³/atom (diffraction).", "Measured: volume 17.66 Å³/atom (diffraction)."], "structure": {"origin_choice": 2, "cell": {"a": 7.562}, "sites": [["Pu", "8a", 0.125, 0.125, 0.125], ["Ir", "16d", 0.5, 0.5, 0.5]], "relaxed_in": "r²SCAN", "before_relaxation": {"source": "a measured one from the Crystallography Open Database", "space_group": "Fd-3m", "origin_choice": 2, "cell": {"a": 7.518}, "sites": [["Pu", "8a", 0.125, 0.125, 0.125], ["Ir", "16d", 0.5, 0.5, 0.5]]}}, "notes_on_the_results": {"notes": ["The relaxed crystal is itself among the listed phases, and the Materials Project or the COD lists a sample in its space group.", "In its magnetic order, a distortion strains the crystal by up to 0.6%, which is averaged out in the structure that is given."]}, "run_times": {"relaxation_and_ground_state": ["r²SCAN single point, 9 runs (spin-polarised): from 9 s (6 atoms, 5×5×5 k-mesh) to 2.0 min (12 atoms, 256 k-points, light settings) on 4 vCPUs (AMD EPYC), summing to 5.7 min.", "r²SCAN single point, 2 runs (12 atoms, spin-polarised): 18 s (216 k-points, light settings) and 35 s (500 k-points) on 16 vCPUs (AMD EPYC).", "r²SCAN relaxation (6 atoms, 7×7×7 k-mesh, spin-polarised, 5 steps): 43 s on 4 vCPUs (AMD EPYC).", "r²SCAN relaxation (12 atoms, 196 k-points, spin-polarised, 5 steps): 72 s on 16 vCPUs (AMD EPYC).", "r²SCAN single point with band energies (12 atoms, 500 k-points, bands at 150 k-points, spin-polarised): 70 s on 16 vCPUs (AMD EPYC).", "r²SCAN single point with density of states (12 atoms, 108 k-points, 864-point k-mesh for the density of states, spin-polarised): 28 s on 16 vCPUs (AMD EPYC).", "r²SCAN+SOC single point with density of states (12 atoms, 108 k-points, 864-point k-mesh for the density of states): 12 min on 16 vCPUs (AMD EPYC).", "Together these used 4.5 vCPU-hours."]}}